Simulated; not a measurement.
{"step": "Al(C2H5)2(Cp)* → Al(C2H5)(Cp)* + C2H5*", "abbreviations": {"Cp": "cyclopentadienyl, C5H5"}, "face": "θ-CuAl₂(001)", "about": "Part of a network of reactions for the thermal atomic layer deposition of CuAl2 on itself. The slab was cut from the crystal at rev-vdW-DF2's lattice (a = 6.044, c = 4.870 Å), and is 7.1 Å thick, with its lowest 55% of atoms held and Al outermost. In rev-vdW-DF2 it had the lowest surface energy of 29 endings of 9 low-index faces that aren't polar, each in its smallest cell, at chemical potentials midway between those of the film's equilibria with its two neighbouring solids. In rev-vdW-DF2's tests of this slab with Cl, CO and an adatom, a finer k-mesh than the energies' moved an energy of adsorption by up to 0.07 eV (5.8%), a wider cell (where the site was the same) by 0.02 eV (1.8%), and more held layers by 0.10 eV (8.0%), where the percentages are of those energies' mean size. The film is taken to be this form of the crystal, though it may grow in another, or be amorphous.", "method": "Plane-wave PAW DFT in our DFT code. rev-vdW-DF2 made the structures and vibrations, from starts that learned potentials proposed, and r²SCAN+rVV10, optB88-vdW and RPBE are single points on those structures. optB88-vdW is close kin to rev-vdW-DF2, so their agreement shows little, and RPBE has no dispersion, so it binds large fragments too weakly. A star marks what is adsorbed. Each fragment is alone in its cell on a clean face, where a film that grows is crowded and rough. Energies are electronic, with no zero-point energy unless they say so. The slab is Al80Cu30, with its lowest 60 atoms held, in a cell of 1.83 nm² by 25 Å, with a dipole correction. Its k-mesh is 2×2 shifted for structures and 3×3 for energies, which are extrapolated from a Gaussian smearing of 0.2 eV. Each energy had a search for lower electronic states. rev-vdW-DF2's also tested for a magnet, and the other methods have spin only where it found one. Wavenumbers are with the slab held still, so by the reduced mass the stretch of a bond to one of its atoms is too low, by up to about half where that atom is much the lighter. Reactants and products are each at their lowest found, and apart, from runs that aren't among those timed here. Free molecules and solids were relaxed in rev-vdW-DF2 too, in cells and meshes of their own, and each method has one cutoff for them and the slab. Atoms count as bonded within 1.22 times the sum of their covalent radii plus 0.1 Å, and hollows of different stacking aren't told apart.", "search": "The learned potential PET-MAD began 18 scans and 40 guesses with the bonds half made, and refined the lowest, which it also tried at 24 other places. Another learned potential climbed from 32 copies of the lowest tops. DFT tried 4 of the lowest paths, and a lower one may exist. Moves between sites and conformers are taken to be faster than the step. One calculator jumped between all these structures, which is the likely cause of any warning on its trajectory's energy.", "known_errors": ["Against 15 barriers of small molecules on Ru, Rh, Ir and NiAl, derived from measurements (three are those of functionals that match molecular beams, one of them RPBE), the mean absolute error was 0.41 eV (46% of the mean size) in rev-vdW-DF2, 0.50 (55%) in r²SCAN+rVV10, 0.35 (39%) in optB88-vdW and 0.16 (18%) in RPBE. On average rev-vdW-DF2 put the 7 from the gas 0.56 eV (77%) too low, the 5 splittings on the surface 0.29 eV (31%) too low and the 3 recombinations 0.28 eV (22%) too high. In rev-vdW-DF2, 29 differences between them of over 0.2 eV (0.87 on average) were 58% off, and 86% had the right sign. So rev-vdW-DF2 missed our pass mark (0.2 eV and 25%, with differences under 50% off and 85% right in sign). RPBE met it. Trends between faces are barely tested. No measured case had a halogen, a precursor or a large ligand, or was on Mo or a silicide.", "In all 26 whole reactions that were checked against tabulated enthalpies (of metal halides, carbonyls and RuO₄), all four methods put the way from the gaseous precursor to the film too far uphill, by a mean 1.6 to 1.9 eV a molecule (47% to 57% of the mean size). Their spread doesn't show this error, and how it's shared among the steps is unknown.", "A random 162 steps were searched again on PET-MAD alone, about three times as hard and from another seed. In rev-vdW-DF2 its top was over 0.1 eV lower (about 14% of a typical barrier) in 24, and that much higher in 11. Only 10 of the lower ones were converged saddles that lead to the products, and those were at most 0.5 eV lower.", "As a test of the program alone, VASP made r²SCAN+rVV10 single points on the same structures for 1099 steps of smaller fragments without spin. Its barriers differed from our DFT code's by a mean 0.004 eV (0.6% of their mean size), and by at most 0.03."], "outcome": "The top is a saddle that was converged on DFT's forces, with a negative curvature along its mode. DFT relaxations from its two sides gave the structures before and after it. Those could stop at 0.05 eV/Å, so either may be a shelf and no true minimum.", "top_above_the_reactants_eV": {"rev-vdW-DF2": 0.25, "r²SCAN+rVV10": 0.29, "optB88-vdW": 0.17, "RPBE": 0.12, "range": "0.17 eV, 82% of their mean size (0.12 eV without RPBE)"}, "top_above_the_free_molecule_eV": {"rev-vdW-DF2": -0.91, "r²SCAN+rVV10": -1.05, "optB88-vdW": -0.98, "RPBE": 0.67, "range": "1.72 eV, 191% of their mean size (0.14 eV without RPBE)", "signs": "differ, but only by RPBE's"}, "reaction_energy_eV": {"rev-vdW-DF2": -0.3, "r²SCAN+rVV10": -0.13, "optB88-vdW": -0.44, "RPBE": -0.75, "range": "0.62 eV, 153% of their mean size (0.31 eV without RPBE)", "signs": "agree"}, "rates": {"about": "By transition-state theory, at kT/h over the highest in free energy of the top and the two sides, with no tunnelling, diffusion or count of equivalent paths. Where two fragments meet, a constant is per site, and is to be multiplied by both coverages. The adsorbate's atoms vibrate harmonically on a rigid slab, with imaginary modes and those under 50 cm⁻¹ raised to that, which understates the entropy of what is loosely bound.", "°C": [200, 300, 400], "forward": {"rev-vdW-DF2_zero_point_change_to_the_top_eV": 0.0, "rev-vdW-DF2_prefactor_over_the_top_at_300_°C_per_s": "7.8e+12", "log10_rate_constant_per_s": {"rev-vdW-DF2": [10.2, 10.7, 11.1], "r²SCAN+rVV10": [9.8, 10.3, 10.7], "optB88-vdW": [11.1, 11.4, 11.7], "RPBE": [11.6, 11.8, 12.0], "range": [1.8, 1.5, 1.3], "range_without_RPBE": [1.3, 1.1, 1.0]}}, "backward": {"rev-vdW-DF2_zero_point_change_to_the_top_eV": 0.01, "rev-vdW-DF2_prefactor_over_the_top_at_300_°C_per_s": "4.5e+11", "log10_rate_constant_per_s": {"rev-vdW-DF2": [5.7, 6.8, 7.5], "r²SCAN+rVV10": [7.1, 7.9, 8.4], "optB88-vdW": [5.0, 6.2, 7.0], "RPBE": [2.2, 3.9, 5.0], "range": [4.9, 4.0, 3.4], "range_without_RPBE": [2.1, 1.7, 1.4]}}, "from_the_gas": {"about": "Of an ideal gas that is trapped at every collision, and then either leaves or takes this step, on 15 sites a nm².", "collisions_per_site_and_s_at_10_Pa": [6600.0, 6000.0, 5500.0], "log10_chance_per_collision": {"rev-vdW-DF2": [0.0, -0.1, -0.6], "r²SCAN+rVV10": [0.0, 0.0, -0.1], "optB88-vdW": [0.0, 0.0, -0.3], "RPBE": [-14.6, -13.3, -12.3], "range": [14.6, 13.3, 12.2], "range_without_RPBE": [0.0, 0.1, 0.5]}}}, "in_rev-vdW-DF2": {"apart": {"Al(C2H5)2(Cp)*": "Al to 2 Al and 1 Cu; C to 1 Al (×4)", "Al(C2H5)(Cp)*": "Al to 2 Al; C to 1 Al (×3)", "C2H5*": "C to 1 Al"}, "along_the_path": {"before": {"eV_against_the_top_on_the_structures_mesh": -0.21, "parting_Al1–C9_Å": 2.14, "bonded": "Al to 2 Al and 1 Cu; C to 1 Al (×4)"}, "top": {"eV_against_the_top_on_the_structures_mesh": 0.0, "parting_Al1–C9_Å": 2.58, "bonded": "Al to 3 Al and 1 Cu; C to 1 Al (×3)"}, "after": {"eV_against_the_top_on_the_structures_mesh": -0.09, "parting_Al1–C9_Å": 3.36, "bonded": "Al to 2 Al and 1 Cu; C to 1 Al (×3)"}}, "at_the_top": {"bonds_to_the_slab_Å": {"Al1–Cu(s)": [2.62], "Al1–Al(s)": [2.76, 2.85, 2.94], "C9–Al(s)": [2.1], "C16–Al(s)": [2.02], "C18–Al(s)": [2.04]}, "own_bonds_Å": {"Al1–C2": 2.04, "C2–C5": 1.54, "C9–C12": 1.54, "C16–C18": 1.56, "C18–C20": 1.48, "C20–C22": 1.35, "Al1–C24": 2.02, "C16–C24": 1.56, "C22–C24": 1.5}, "bader_charge_e": -1.6, "bader_charges_e": {"Al1": 1.81, "C2": -0.66, "C5": 0.03, "C9": -0.71, "C12": 0.03, "C16": -0.61, "C18": -0.59, "C20": -0.07, "C22": -0.08, "C24": -0.59}, "work_function_eV": {"clean": 4.06, "with_it": 3.92}, "d_band_centre_of_the_bonded_atoms_when_clean_eV": -3.81, "largest_move_of_a_slab_atom_Å": 0.47, "wavenumbers_cm-1": "48i 34 77 84 90 99 116 135 153 162 171 194 220 230 240 255 292 338 390 414 504 529 536 587 608 700 722 768 828 879 884 894 909 927 936 944 955 973 978 986 993 1022 1095 1136 1157 1163 1198 1201 1212 1220 1315 1355 1357 1383 1397 1431 1439 1443 1451 1540 2856 2872 2891 2905 2906 2910 2914 2920 2941 2969 2970 2984 3002 3067 3103", "structure_Å": "Al1 0.00 0.00 1.78; C2 -0.87 -1.56 2.76; H3 -1.96 -1.37 2.80; H4 -0.76 -2.53 2.23; C5 -0.32 -1.72 4.19; H6 -0.93 -2.44 4.77; H7 0.71 -2.10 4.19; H8 -0.33 -0.77 4.75; C9 -1.88 1.64 2.46; H10 -1.52 0.82 3.11; H11 -2.97 1.45 2.45; C12 -1.57 2.96 3.18; H13 -1.87 2.92 4.24; H14 -0.50 3.22 3.14; H15 -2.11 3.81 2.72; C16 2.17 2.15 2.03; H17 2.07 3.10 2.60; C18 3.67 1.74 1.95; H19 4.36 2.52 2.33; C20 3.76 0.48 2.73; H21 4.70 -0.05 2.90; C22 2.55 0.06 3.16; H23 2.40 -0.85 3.75; C24 1.45 0.99 2.79; H25 0.91 1.35 3.69; Cu(s) 0.21 0.47 -0.79; Al(s) -1.64 1.86 0.39; Al(s) -1.48 -1.32 -0.14; Al(s) 2.11 -1.07 0.04; Al(s) 1.34 2.49 0.22; Al(s) 4.39 1.42 0.06"}}, "notes": ["Whatever has over nine atoms other than H is in a wider cell than the rest. Each energy is taken against its own cell's clean slab.", "In RPBE the reactant lies above the free molecule at this structure, so that method's rates here mean little.", "No barrier was sought between the gas and its adsorbed state."], "doubts": ["Some of these results are doubtful; see the notes after them."], "notes_on_the_results": {"doubts": ["Al(C2H5)2(Cp)* has a ring that lies on the slab, and holds its Al by only one carbon, so it's well on the way to splitting."]}, "run_times": ["a search for a fragment's poses with the learned potential PET-MAD (135 atoms): 1,221 s on 16 vCPUs (Intel Xeon).", "a search for a step's saddles with the learned potential PET-MAD (135 atoms): 1,842 s on 16 vCPUs (AMD EPYC).", "rev-vdW-DF2 search for a saddle and its ends in our DFT code, with the learned potential PET-MAD choosing the steps, 2 runs (135 atoms): 353 to 9,607 s each on 16 vCPUs (AMD EPYC, Intel Xeon).", "rev-vdW-DF2 relaxation of a slab in our DFT code (110 atoms): 31 s on 16 vCPUs (AMD EPYC).", "rev-vdW-DF2 single point on a slab in our DFT code, with a search for lower electronic states, 3 runs (110 to 135 atoms): 31 to 241 s each on 16 vCPUs (AMD EPYC).", "r²SCAN+rVV10 single point on a slab in our DFT code, with a search for lower electronic states, 2 runs (110 to 135 atoms): 165 to 180 s each on 16 vCPUs (AMD EPYC).", "optB88-vdW single point on a slab in our DFT code, with a search for lower electronic states, 2 runs (110 to 135 atoms): 66 to 126 s each on 16 vCPUs (AMD EPYC, Intel Xeon).", "RPBE single point on a slab in our DFT code, with a search for lower electronic states, 2 runs (110 to 135 atoms): 41 to 111 s each on 16 vCPUs (AMD EPYC, Intel Xeon).", "searches for saddles and their ends with a learned potential, and not DFT (135 atoms): 37 s on one shared H100.", "rev-vdW-DF2 force constants of an adsorbate by finite differences in our DFT code, 5 runs (135 atoms): 604 to 2,341 s each on 16 vCPUs (AMD EPYC, Intel Xeon)."]}